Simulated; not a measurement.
{"formula": "GeF2", "space_group": "P2_12_12_1", "property": "refractive index and optical absorption", "method": {"name": "r²SCAN+rVV10 by independent particles, moved to HSE06's gap, without excitons, local fields, phonons or spin–orbit coupling", "program": "dft", "known_error": "In our tests on 54 crystals with direct gaps over 1.2 eV, it missed the refractive index measured below the gap by 3% on average, while Abbe numbers were about a quarter too high, and absorption near the edge was often only half the measured."}, "notes": ["Local fields would lower the index and the absorption most for light polarised perpendicular to its chains.", "The onsets rest on HSE06's gap, which is too narrow in such halides, and leave out excitons, which lower a real edge and so take back part of that error. In our tests on five, that gap lay from 1.5 eV under the measured edge of absorption to 0.3 above it.", "Coordinates of k are in the reciprocal axes of the conventional cell.", "The remaining notes are on the crystal's structure and ground state.", "The gap of a halide in r²SCAN+rVV10 is typically 25 to 35% too narrow, by our tests."], "structure": {"cell": {"a": 4.457, "b": 5.118, "c": 8.019}, "sites": [["Ge", "4a", 0.2479, 0.0052, 0.1271], ["F", "4a", 0.0398, 0.5885, 0.5276], ["F", "4a", 0.069, 0.2337, 0.2841]], "relaxed_in": "r²SCAN+rVV10", "starting_structure": "a measured one from the Crystallography Open Database"}, "values": {"refractive_index_at_long_wavelengths": 1.74, "electronic_permittivity": 3.04, "refractive_index_at_589_nm": 1.78, "refractive_index_at_589_nm_by_polarisation": {"along a": 1.74, "along b": 1.81, "along c": 1.79}, "birefringence_at_long_wavelengths": 0.056, "birefringence_at_589_nm": 0.066, "abbe_number": 29, "onset_of_direct_absorption_at_1_per_μm_eV": 5.64, "onset_above_band_gap_eV": 0.45, "onset_of_direct_absorption_at_10_per_μm_eV": 5.91, "direct_absorption_at_589_nm_per_μm": 0, "efficiency_of_an_ideal_solar_cell_0.5_μm_thick_by_direct_absorption_percent": 0.0}, "ground_state": {"method": "r²SCAN+rVV10", "program": "dft", "energy_above_hull_meV_per_atom": 21, "magnetic_order": "none"}, "notes_on_the_results": {"notes": ["Every transition is moved up by 0.81 eV, which makes the least direct gap 5.56 eV, as in HSE06. The band gap in HSE06 is 5.19 eV, and without phonons nothing is absorbed between the two.", "The transition across r²SCAN+rVV10's least direct gap, at a point near k = (0, 0.26, 0), is forbidden or nearly so: its Kane energy 2|p|²/m is under 0.01 eV. The first transition at that point whose mean Kane energy is 1 eV or more lies 0.51 eV higher.", "Some polarisation reaches 1 per μm at 5.61 eV, and at 5.72 eV all of them do, a spread of 0.10 eV. By axis, it is first reached at 5.72 eV along a, 5.61 eV along b and 5.66 eV along c.", "Up to 13 eV, the mean ε₂, smoothed, has peaks of 7.4 at 6.3 eV, 5.8 at 6.8 eV and 2.9 at 9.4 eV.", "The remaining notes are on the crystal's structure and ground state.", "Its volume ends 9% smaller than in the measured structure from which it began. The calculation leaves out thermal and zero-point expansion."]}, "run_times": {"this_property": ["HSE06 single point with band energies (12 atoms, 32 k-points, bands at 3 k-points): 31 s on 16 vCPUs (AMD EPYC).", "r²SCAN+rVV10 single point with independent-particle optics, 2 runs (12 atoms, 90 k-points): 24 s (1 k-point for the optics, 25 empty bands) and 3.5 min (39 empty bands) on 4 vCPUs (AMD EPYC).", "Together these used 24 vCPU-minutes."]}}